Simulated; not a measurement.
{"formula": "FrBeCl3", "space_group": "C2/m", "property": "relaxed structure and formation energy", "method": {"name": "r²SCAN+rVV10", "program": "dft", "known_error": "On compounds with a large volume per atom in our tests, it missed measured formation enthalpies by 0.06 eV per atom and volumes by 1.7% on average."}, "notes": ["A learned potential took the relaxation's first steps, and DFT finished it. No distortion of lower symmetry was looked for, except any that an order of spins or orbitals brings, so the crystal may be unstable against one.", "The values with spin–orbit coupling rest on a further run, with no atom moved. All the others leave it out.", "The hull is built from a list of measured and predicted phases of these elements, in the same method. Most of those were relaxed by a learned potential and then loosely by DFT, which in a few left the potential's cell as it was.", "A label such as Cl1 counts that element's sites, in the structure's order.", "The formation energy is relative to bcc Fr (a calculated form, as the solid has never been made), hcp Be and Cl₂ molecules.", "Our list of phases has no other structure of this formula, so none was compared.", "Nearly all the compounds of Fr from which the hull is built are copies of like elements' compounds, so a missing competing phase is likelier than usual.", "Francium has no stable isotope, so this crystal is radioactive.", "The gap of a halide in r²SCAN+rVV10 is typically 25 to 35% too narrow, by our tests."], "structure": {"cell": {"a": 11.252, "b": 9.03, "c": 5.643, "beta": 89.04}, "sites": [["Fr", "4i", 0.1767, 0, 0.7074], ["Be", "4g", 0, 0.3466, 0], ["Cl", "4i", 0.3979, 0, 0.1917], ["Cl", "8j", 0.0994, 0.2252, 0.211]], "relaxed_in": "r²SCAN+rVV10", "before_relaxation": {"source": "a guess, made by putting other elements into another crystal's structure, with its cell estimated from like compounds, by learned potentials and a fit to DFT's volumes", "space_group": "C2/m", "cell": {"a": 11.66, "b": 9.001, "c": 5.743, "beta": 92.55}, "sites": [["Fr", "4i", 0.1733, 0, 0.723], ["Be", "4g", 0, 0.3448, 0], ["Cl", "4i", 0.4025, 0, 0.1835], ["Cl", "8j", 0.101, 0.2221, 0.2154]]}}, "values": {"formation_energy_eV_per_atom": -2.019, "energy_above_hull_meV_per_atom": 0, "band_gap_eV": 6.24, "gap_is_direct": false, "least_direct_gap_eV": 6.35, "density_g_per_cm3": 3.92, "volume_Å3_per_atom": 28.67, "magnetic_order": "none", "formation_energy_with_spin_orbit_eV_per_atom": -2.019, "band_gap_with_spin_orbit_eV": 6.23, "least_direct_gap_with_spin_orbit_eV": 6.3, "dimensions_of_bonding": 3, "is_polar": false, "nearest_neighbours_Å": {"Be–Cl": 1.98, "Fr–Cl": 3.57}, "neighbours": {"Fr": "10 Cl at 3.57 to 3.80 Å", "Be": "4 Cl (2 at 1.98 and 2 at 2.09 Å) [BeCl₄ tetrahedron, angles 97 to 113°]", "Cl1": "2 Be at 2.09 Å (83° apart) and 2 Fr at 3.73 and 3.80 Å", "Cl2": "1 Be at 1.98 Å and 4 Fr at 3.57 to 3.74 Å"}, "shortest_distances_of_other_pairs_Å": {"Be–Be": 2.77}, "lowest_mixture_of_other_formulas": [{"formula": "Fr2BeCl4", "space_group": "Pnma", "share_of_atoms": 0.7, "formation_energy_eV_per_atom": -2.143, "structure_is_by_analogy": true}, {"formula": "BeCl2", "space_group": "I4_1/acd", "share_of_atoms": 0.3, "formation_energy_eV_per_atom": -1.707, "structure_is_from": "the Materials Project"}], "energy_above_that_mixture_meV_per_atom": -7}, "notes_on_the_results": {"notes": ["Through its 4 Cl, Be shares an edge with 1 Be. That count leaves out Fr.", "The relaxed crystal is itself among the listed phases, one built by analogy with a form of CsBeCl₃.", "No moments survive from a start with parallel spins.", "The band gap is indirect, from the zone-boundary point k = (0.5, 0.5, 0.5) to Γ. The least direct gap lies at Γ. Here k is in the reciprocal axes of the conventional cell."]}, "run_times": {"relaxation_and_ground_state": ["The learned potential PET-MAD, first guess at the structure, which DFT may not use (10 atoms): 14 s on 4 vCPUs (AMD EPYC).", "r²SCAN+rVV10 single point, 3 runs (10 atoms): from 10 s (24 k-points) to 30 s (30 k-points, spin-polarised) on 4 vCPUs (AMD EPYC), summing to 58 s.", "r²SCAN+rVV10 relaxation (10 atoms, 30 k-points, 7 steps): 23 s on 16 vCPUs (AMD EPYC).", "r²SCAN+rVV10 single point with band energies (10 atoms, 30 k-points, bands at 80 k-points): 10 s on 16 vCPUs (Intel Xeon).", "r²SCAN+rVV10 single point with band energies (10 atoms, 30 k-points, bands at 24 k-points): 15 s on 4 vCPUs (AMD EPYC).", "r²SCAN+rVV10+SOC single point with band energies (10 atoms, 24 k-points, bands at 12 k-points): 25 s on 16 vCPUs (Intel Xeon).", "Together these used 21 vCPU-minutes."]}}